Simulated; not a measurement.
{"formula": "TaFeNiRh", "space_group": "Pmmm", "property": "electric field gradients and quadrupole couplings", "method": {"name": "r²SCAN", "program": "our DFT code", "known_error": "In our tests on 74 crystals, none a known magnet or with a U, 83 quadrupole couplings lay typically 10% from the measured ones, but small ones can be far off, and in four salts with nearly degenerate d orbitals Fe's Mössbauer splittings were mostly 1.6 to 3 times too large."}, "notes": ["The gradients are for atoms at rest. Vzz is the tensor's principal value of largest size. A coupling is the size of eQVzz/h, for the isotope's tabulated quadrupole moment Q (Stone, IAEA, INDC(NDS)-0833, 2021).", "Spin–orbit coupling is left out, which can move the gradients at and beside Ta. In our tests it moved some heavy elements' by next to nothing, and Bi's in Bi₂Se₃ by over half.", "The gradient at Ni is less sure than the known error says. In our repeats of gradients over 0.3 × 10²¹ V/m² that passed our other checks, our DFT code's and VASP's sizes differed by over a quarter at 17 of 48 sites of Ni and 12 of 44 of Ir, against 4% of all others.", "The gradients are those of the magnetic state, whose order, uneven filling of the orbitals or slight distortion can give a site a gradient or an asymmetry that the structure's symmetry forbids. Where it makes a site's atoms differ, the largest is given. An NQR line leaves out the hyperfine field of that order, which would split it.", "The remaining notes are on the crystal's structure and ground state.", "r²SCAN puts the magnetic metals Cr, Fe and Co too low in energy beside many of their compounds, so one that has been made can seem unstable, most of all where that element is among its competing phases.", "r²SCAN can give a metal moments that are too large, or that the real one lacks, and can choose the wrong order."], "caution": "Some of these results are doubtful; see the notes after them.", "structure": {"cell": {"a": 3.746, "b": 3.745, "c": 3.761}, "sites": [["Ta", "1a", 0, 0, 0], ["Fe", "1f", 0.5, 0.5, 0], ["Ni", "1g", 0, 0.5, 0.5], ["Rh", "1d", 0.5, 0, 0.5]], "relaxed_in": "r²SCAN", "starting_structure": "a calculated one from the Alexandria database"}, "values": {"sites": {"Ta": {"Vzz_1e21_V_per_m2": -2.44, "asymmetry": 0.48, "isotope": "181Ta", "quadrupole_coupling_size_MHz": 187, "highest_NQR_line_MHz": 39.1}, "Fe": {"Vzz_1e21_V_per_m2": 3.03, "asymmetry": 0.98}, "Ni": {"Vzz_1e21_V_per_m2": -1.44, "asymmetry": 0.26, "Vzz_axis": "along a", "isotope": "61Ni", "quadrupole_coupling_size_MHz": 5.66, "highest_NQR_line_MHz": 2.86}, "Rh": {"Vzz_1e21_V_per_m2": -4.34, "asymmetry": 0.72}}}, "ground_state": {"method": "r²SCAN", "program": "our DFT code", "energy_above_hull_meV_per_atom": 42, "magnetic_order": "ferromagnetic"}, "notes_on_the_results": {"notes": ["By Löwdin's projections, Ni's d orbitals hold 8.80 electrons, and dxy + dx²−y² − (dxz + dyz)/2 − dz² is −0.03, with z along the axis of Vzz. These counts move charge from anions to cations, so they compare only between sites with like neighbours, and to about 0.03 electron. A positive imbalance makes Vzz more positive, but uneven p orbitals, which aren't counted, often outweigh it.", "At Ta, Fe and Rh, a coarser mesh of k-points may change the gradient by up to a quarter, or by 0.04 × 10²¹ V/m² where it is small.", "Where the asymmetry is near 1, Vzz's sign and axis say little."]}, "run_times": {"this_property": ["Our DFT code, r²SCAN single point with electric field gradients, 2 runs (4 atoms, spin-polarised): 67 s (7,514 k-points) and 2.5 min (18,522 k-points) on 16 vCPUs (AMD EPYC).", "Our DFT code, r²SCAN single point (4 atoms, 4,056 k-points, spin-polarised): 49 s on 16 vCPUs (AMD EPYC).", "Together these used 71 vCPU-minutes."]}}